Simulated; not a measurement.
{"formula": "SrCa2Mg9", "space_group": "R-3m", "property": "relaxed structure and formation energy", "method": {"name": "r²SCAN", "program": "dft", "known_error": "On alloys and other crystals with few anions or none in our tests, it missed measured formation enthalpies by 0.05 eV per atom and volumes by 1.5% on average. Its competing phases and elements may have used any of our builds. Put on one zero, their energies agreed within 0.13 meV per atom in nine of ten, but about one magnetic run in fifty ended in another state."}, "notes": ["A learned potential took the relaxation's first steps, and DFT finished it. No distortion of lower symmetry was looked for, except any that an order of spins or orbitals brings, so the crystal may be unstable against one.", "The hull is built from a list of measured and predicted phases of these elements, in the same method. Most of those were relaxed by a learned potential and then loosely by DFT, which in a few left the potential's cell as it was.", "The states at the Fermi level are averaged over about 0.1 eV.", "A label such as Mg1 counts that element's sites, in the structure's order.", "The formation energy is relative to fcc Sr (ferromagnetic in r²SCAN, unlike the real metal; the moments lower that metal by about 8 meV per Sr atom), fcc Ca and hcp Mg.", "Our list of phases has no other structure of this formula, so none was compared."], "values": {"formation_energy_eV_per_atom": -0.093, "energy_above_hull_meV_per_atom": 8, "cohesive_energy_eV_per_atom": 1.87, "band_gap_eV": 0.0, "states_at_fermi_level_per_eV_per_atom": 0.61, "unenhanced_sommerfeld_coefficient_mJ_per_K2_per_mol_of_atoms": 1.45, "density_g_per_cm3": 1.91, "volume_Å3_per_atom": 28.03, "magnetic_order": "none", "dimensions_of_bonding": 3, "is_polar": false, "nearest_neighbours_Å": {"Mg–Mg": 3.08, "Ca–Mg": 3.6, "Sr–Mg": 3.6}, "neighbours": {"Sr": "18 Mg (6 at 3.60 and 12 at 4.01 Å) and 2 Ca at 4.32 Å", "Ca": "12 Mg (6 at 3.60, 3 at 3.64 and 3 at 3.66 Å), 3 Ca at 3.85 Å and 1 Sr at 4.32 Å", "Mg1": "6 Mg at 3.08 Å and 6 Ca at 3.66 Å [icosahedron]", "Mg2": "9 Mg (3 at 3.09, 3 at 3.10 and 3 at 3.60 Å) and 3 Sr at 3.60 Å", "Mg3": "7 Mg at 3.08 to 3.14 Å, 3 Ca (2 at 3.60 and 1 at 3.64 Å) and 2 Sr at 4.01 Å [icosahedron]"}, "lowest_mixture_of_other_formulas": [{"formula": "CaMg2", "space_group": "P6_3/mmc", "share_of_atoms": 0.5, "formation_energy_eV_per_atom": -0.131, "structure_is_from": "the Materials Project"}, {"formula": "Sr6Mg23", "space_group": "Fm-3m", "share_of_atoms": 0.302, "formation_energy_eV_per_atom": -0.082, "structure_is_from": "the Materials Project"}, {"formula": "Sr2Mg17", "space_group": "P6_3/mmc", "share_of_atoms": 0.198, "formation_energy_eV_per_atom": -0.053, "structure_is_from": "the Materials Project"}], "energy_above_that_mixture_meV_per_atom": 8}, "structure": {"cell": {"a": 6.231, "c": 30.014}, "sites": [["Sr", "3a", 0, 0, 0], ["Ca", "6c", 0, 0, 0.1438], ["Mg", "3b", 0, 0, 0.5], ["Mg", "6c", 0, 0, 0.3336], ["Mg", "18h", 0.1651, 0.8349, 0.2494]], "relaxed_in": "r²SCAN", "before_relaxation": {"source": "a calculated one from the Alexandria database", "space_group": "R-3m", "cell": {"a": 6.236, "c": 30.128}, "sites": [["Sr", "3a", 0, 0, 0], ["Ca", "6c", 0, 0, 0.1443], ["Mg", "3b", 0, 0, 0.5], ["Mg", "6c", 0, 0, 0.3337], ["Mg", "18h", 0.1652, 0.8348, 0.2494]]}}, "notes_on_the_results": {"notes": ["The relaxed crystal is itself among the listed phases, one from Alexandria.", "No moments survive from a start with parallel spins."]}, "run_times": {"relaxation_and_ground_state": ["The learned potential PET-MAD, first guess at the structure, which DFT may not use (12 atoms): 12 s on 4 vCPUs (AMD EPYC).", "r²SCAN single point, 4 runs (12 atoms): from 7 s (108 k-points, light settings) to 19 s (32 k-points, spin-polarised) on 4 vCPUs (AMD EPYC), summing to 57 s.", "r²SCAN relaxation, 2 runs (12 atoms): 7 s (108 k-points, 5 steps) and 12 s (256 k-points, 4 steps) on 16 vCPUs (AMD EPYC).", "r²SCAN single point with band energies (12 atoms, 196 k-points, bands at 88 k-points): 13 s on 16 vCPUs (AMD EPYC).", "Together these used 13 vCPU-minutes."]}}